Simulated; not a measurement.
{"subject": "A step of wet etching: the Si–O bond of Si(OPO(OH)₂)(OSiH₃)₂–OSiH₃, attacked in water by H₃O⁺ (hydrolysis), with 3 further water molecules", "context": "The cluster is a free molecule that stands for one site of SiO₂, with no lattice to hold it. The etchant is met in acid baths. Clusters and etchants are crossed systematically, so this needn't be a workable etch, and one step's rate isn't a film's etch rate.", "cluster_smiles": "O=P(O)(O)O[Si:1](O[SiH3])(O[SiH3])[O:2][SiH3]", "etchant_smiles": "[OH3+:3]", "numbered_atoms": "1 is the centre, 2 leaves it, and 3 or an atom like it attacks. Protons on N, O, S and halogens are free to move, so the names are of the starting forms.", "total_charge": 1, "method": {"search": "A learned potential (OrbMol-v2), with a correction for the solvent that we fitted to DFT, searched at random for the complexes, intermediates and saddles, with protons passing directly or by way of the other molecules. It kept only paths on which the named etchant breaks the named bond, though a water may bind the centre too, and which leave the cluster's other bonds whole. So an attack by another of the molecules, on another bond or on a capping group may be faster. Most of that search ran on a quicker network that we taught to copy the potential, which then refined the lowest. All structures are closed shells, so no path by way of radicals, or of the solid's own electrons and holes, was searched.", "structures_and_vibrations": "B3LYP-D4 in PySCF, in a C-PCM continuum of water with SMD's radii (but at least 2 Å for metals), then converged the lowest candidates, followed each saddle downhill to both its ends by relaxations in short steps, and gave the vibrations, by differences of its forces. Its basis is def2-SVP on H to F, and def2-TZVP on heavier atoms without the main groups' f functions, with diffuse functions on N, chalcogens and halogens. Every structure, vibration and energy here is from DFT or beyond. ", "energies": "Final energies are single points by PySCF, in the def2-TZVPD basis with density fitting, in SMD's continuum of water at 25 °C, with SMD18's radii for Br and I and at least 2 Å for each metal. Elements past Kr have def2's scalar-relativistic core potentials, and there is no other relativity, no spin–orbit coupling and no counterpoise correction. The second continuum is C-PCM, with 1.2 times the van der Waals radii (1.32 Å for H, and at least 2.4 Å for metals) and no surface tensions. The values in a vacuum are on the same structures. There most ions with two or more negative charges don't bind their last electrons, which only the basis holds in. CCSD(T) is a composite estimate of its basis limit in a vacuum, with ωB97M-V's solvation energy added: Hartree–Fock in quadruple zeta, MP2's correlation extrapolated from triple and quadruple zeta (both by PySCF), and Psi4's DLPNO-CCSD(T) less its local MP2 in triple zeta, with its normal cut-offs, but for a tight one on pairs and looser ones on triples. The bases are jun-cc-pV(n+d)Z for H, B to F and Al to Cl, cc-pwCVnZ for the d block, and aug-cc-pwCVnZ less its highest diffuse shell for the heavier p block, with core potentials from Cu on. The d block's outer cores and the heavier p block's d shells are correlated, and other cores are frozen. On 14 small reactions of ours, the local approximation was 0.014 eV (0.6% of their mean size) from canonical CCSD(T) on average, and at most 0.04 eV (3%), and bound every complex a little too weakly.", "charges_and_bond_orders": "Charges, Wiberg's bond orders (both in intrinsic atomic orbitals) and frontier levels are ωB97M-V's in SMD. Atoms are numbered by their lines in that point's own structure, and angles are in degrees.", "free_energies": "A free energy adds to each method's energy the zero-point and thermal terms of a rigid rotor and harmonic oscillator, with Grimme's free-rotor entropy for soft modes, at 1 mol/L. Each state is the lowest arrangement that was found for it, with no symmetry number or entropy of conformers, so values are for one bond. Changes of conformer and of hydrogen bonds, the moves of protons away from an intermediate's centre or within the reactants' and products' complexes, and a metal's uptake of water are all taken to be fast.", "barriers_and_rates": "The barrier is the largest rise in free energy along the path, from the separate reactants, their complex, or any intermediate that is reached before that rise's top. B3LYP-D4, with estimated thermal terms, judges which minima off the path are so reached. But where such a minimum seemed deep enough to raise the barrier, and its way in lay within about 30 kJ/mol of that top, ωB97M-V at 25 °C settles it for all methods. Every method's barrier is along the path that is lowest by ωB97M-V, which needn't be its own lowest. Rates are Eyring's, with no tunnelling or recrossing. The continuum is that of pure water at 25 °C at every temperature, which is a rough stand-in for a hot or concentrated bath, and its own entropy is counted in the energy. Bringing molecules together costs a gas's entropy here, so a barrier from the separate reactants probably grows too fast with temperature, by roughly 15 kJ/mol in 100 K, and these rates give no reliable activation energy."}, "known_errors": "These calculations missed their check against measurements, in every method. On 31 measured rates of molecules in water, ωB97M-V's barriers are 13 kJ/mol (17%) off on average, which is over a hundredfold in rate. It orders 49 of 53 clearly different pairs of molecules' rates rightly, but its differences are about as far off as the measured ones are large. Against 19 etch rates of Si, Ge and their compounds, each taken as one site's barrier, it's 27 kJ/mol (30%) off, and orders only 16 of 21 clear pairs rightly, so it doesn't predict selectivities. Its 22 activation energies are 30 kJ/mol (51%) too low on average. No molecule tested an oxidation, fluoride's attack on Si, or any bond of Si or Ge but Si–O, and nothing tested HfO₂, ZrO₂, a low-k film or any III–V compound but AlN. For Si–O bonds, ωB97M-V's barriers are 13 kJ/mol (19%) too high on average for four methylsiloxanes with H₃O⁺ and OH⁻, but 30 (30%) too low against six etch rates of silica. H₃O⁺ has to stay beside the bond, and one of its own few waters attacks, so its barrier is probably higher than in a bath. Water's own path also runs in such a bath, so a barrier above water's doesn't mean that this etchant slows the step. In our own tests, three new searches in place of the one, with an earlier and less thorough way of following them up, moved 102 barriers by 4 kJ/mol (6%) on average, 13 of them by over 10, and by at most 26. Converging and vibrating the structures again in a triple-zeta basis on every atom moved 21 smaller cases' barriers by 1.2 kJ/mol (1.4%) on average, and by at most 4. The forces leave out the grid's response. Adding it, on a finer grid, moved 34 structures' free energies by 0.3 kJ/mol on average (0.4% of a typical barrier), and by at most 3.", "separate_reactants": {"about": "The zero of every level is the cluster alone at 1 mol/L, and the etchant together with its waters at 1 mol/L, each in the continuum.", "cluster": {"centre": "Si6", "centre's_charge": 1.96, "centre's_neighbours": [{"atoms": "Si6–O11", "group": "O(Si), which leaves", "length_ang": 1.607, "bond_order": 0.76, "charge": -1.01, "hydrogen_bonds_accepted": 0}, {"atoms": "Si6–O5", "group": "O(P)", "length_ang": 1.663, "bond_order": 0.63, "charge": -0.97, "hydrogen_bonds_accepted": 0, "angle_from_the_leaving_atom": 109}, {"atoms": "Si6–O7", "group": "O(Si)", "length_ang": 1.601, "bond_order": 0.77, "charge": -1.01, "hydrogen_bonds_accepted": 0, "angle_from_the_leaving_atom": 110}, {"atoms": "Si6–O9", "group": "O(Si)", "length_ang": 1.608, "bond_order": 0.75, "charge": -1.01, "hydrogen_bonds_accepted": 0, "angle_from_the_leaving_atom": 112}], "highest_filled_eV": -11.178, "lowest_empty_eV": 0.63}, "etchant_with_its_waters": {"molecules": "H₃O⁺ + 3 H₂O", "highest_filled_eV": -12.24, "imaginary_modes_counted_as_real_per_cm": ["30i"]}}, "mechanism": "associative: the centre takes a new group, and the bond breaks afterwards", "lowest_path_found": [{"point": "the reactants' complex", "molecules": "Si₄H₁₁PO₇ + H₃O⁺ + 3 H₂O", "free_energy_at_25_C_kJ_per_mol": {"ωB97M-V": 7.0}, "energy_without_thermal_terms_by_ωB97M-V_kJ_per_mol": -60.6, "centre": "Si6", "centre's_charge": 1.96, "centre's_neighbours": [{"atoms": "Si6–O11", "group": "O(Si), which leaves", "length_ang": 1.606, "bond_order": 0.76, "charge": -1.01, "hydrogen_bonds_accepted": 0}, {"atoms": "Si6–O5", "group": "O(P)", "length_ang": 1.649, "bond_order": 0.66, "charge": -0.97, "hydrogen_bonds_accepted": 0, "angle_from_the_leaving_atom": 106}, {"atoms": "Si6–O7", "group": "O(Si)", "length_ang": 1.6, "bond_order": 0.77, "charge": -1.01, "hydrogen_bonds_accepted": 0, "angle_from_the_leaving_atom": 112}, {"atoms": "Si6–O9", "group": "O(Si)", "length_ang": 1.62, "bond_order": 0.73, "charge": -1.0, "hydrogen_bonds_accepted": 1, "angle_from_the_leaving_atom": 112}], "imaginary_modes_counted_as_real_per_cm": ["8i"]}, {"point": "saddle 1", "what": "Between the two ends of its descents, Si6–O15 forms.", "unstable_mode_per_cm": "85i", "that_mode_mostly_changes": ["Si6–O15"], "free_energy_at_25_C_kJ_per_mol": {"ωB97M-V": 61.5, "PBE0-D3(BJ)": 58.5, "r²SCAN-D4": 55.7, "LC-ωPBE-D3(BJ)": 62.9, "ωB97M-V in C-PCM": 63.4}, "energy_without_thermal_terms_by_ωB97M-V_kJ_per_mol": -19.9, "centre": "Si6", "centre's_charge": 1.9, "centre's_neighbours": [{"atoms": "Si6–O11", "group": "O(Si), which leaves", "length_ang": 1.618, "bond_order": 0.75, "charge": -1.0, "hydrogen_bonds_accepted": 0}, {"atoms": "Si6–O5", "group": "O(P)", "length_ang": 1.66, "bond_order": 0.64, "charge": -0.96, "hydrogen_bonds_accepted": 0, "angle_from_the_leaving_atom": 117}, {"atoms": "Si6–O7", "group": "O(Si)", "length_ang": 1.624, "bond_order": 0.73, "charge": -1.01, "hydrogen_bonds_accepted": 0, "angle_from_the_leaving_atom": 121}, {"atoms": "Si6–O9", "group": "O(Si)", "length_ang": 1.711, "bond_order": 0.59, "charge": -0.98, "hydrogen_bonds_accepted": 1, "angle_from_the_leaving_atom": 97}, {"atoms": "Si6–O15", "group": "OH₂", "length_ang": 2.203, "bond_order": 0.25, "charge": -0.71, "hydrogen_bonds_accepted": 0, "angle_from_the_leaving_atom": 83}]}, {"point": "intermediate 1", "what": "an adduct", "molecules": "Si₄H₁₃PO₈ + H₃O⁺ + 2 H₂O", "free_energy_at_25_C_kJ_per_mol": {"ωB97M-V": 53.1, "PBE0-D3(BJ)": 50.9, "r²SCAN-D4": 49.3, "LC-ωPBE-D3(BJ)": 51.4, "ωB97M-V in C-PCM": 57.3}, "energy_without_thermal_terms_by_ωB97M-V_kJ_per_mol": -26.4, "centre": "Si6", "centre's_charge": 1.88, "centre's_neighbours": [{"atoms": "Si6–O11", "group": "O(Si), which leaves", "length_ang": 1.653, "bond_order": 0.69, "charge": -1.0, "hydrogen_bonds_accepted": 1}, {"atoms": "Si6–O5", "group": "O(P)", "length_ang": 1.799, "bond_order": 0.48, "charge": -0.95, "hydrogen_bonds_accepted": 0, "angle_from_the_leaving_atom": 92}, {"atoms": "Si6–O7", "group": "O(Si)", "length_ang": 1.634, "bond_order": 0.72, "charge": -1.01, "hydrogen_bonds_accepted": 0, "angle_from_the_leaving_atom": 119}, {"atoms": "Si6–O9", "group": "O(Si)", "length_ang": 1.625, "bond_order": 0.72, "charge": -1.01, "hydrogen_bonds_accepted": 0, "angle_from_the_leaving_atom": 118}, {"atoms": "Si6–O15", "group": "OH₂", "length_ang": 1.939, "bond_order": 0.37, "charge": -0.68, "hydrogen_bonds_accepted": 0, "angle_from_the_leaving_atom": 89}]}, {"point": "saddle 2", "what": "Between the two ends of its descents, H28 moves from O16 to O11.", "unstable_mode_per_cm": "364i", "that_mode_mostly_changes": ["O16–H28", "O11–H28"], "free_energy_at_25_C_kJ_per_mol": {"ωB97M-V": 67.6, "PBE0-D3(BJ)": 62.3, "r²SCAN-D4": 59.8, "LC-ωPBE-D3(BJ)": 65.4, "ωB97M-V in C-PCM": 68.0}, "energy_without_thermal_terms_by_ωB97M-V_kJ_per_mol": -10.8, "centre": "Si6", "centre's_charge": 1.89, "centre's_neighbours": [{"atoms": "Si6–O11", "group": "OH(Si), which leaves", "length_ang": 1.824, "bond_order": 0.46, "charge": -0.88, "hydrogen_bonds_accepted": 0}, {"atoms": "Si6–O5", "group": "O(P)", "length_ang": 1.663, "bond_order": 0.64, "charge": -0.97, "hydrogen_bonds_accepted": 0, "angle_from_the_leaving_atom": 90}, {"atoms": "Si6–O7", "group": "O(Si)", "length_ang": 1.626, "bond_order": 0.73, "charge": -1.0, "hydrogen_bonds_accepted": 0, "angle_from_the_leaving_atom": 90}, {"atoms": "Si6–O9", "group": "O(Si)", "length_ang": 1.625, "bond_order": 0.73, "charge": -1.01, "hydrogen_bonds_accepted": 0, "angle_from_the_leaving_atom": 95}, {"atoms": "Si6–O13", "group": "OH₂", "length_ang": 1.907, "bond_order": 0.41, "charge": -0.69, "hydrogen_bonds_accepted": 0, "angle_from_the_leaving_atom": 178}], "other_changing_bonds": [{"atoms": "O11–H28", "length_ang": 1.15, "bond_order": 0.47}, {"atoms": "O16–H28", "length_ang": 1.286, "bond_order": 0.35}]}, {"point": "intermediate 2", "what": "an adduct", "molecules": "Si₄H₁₄PO₈⁺ + 3 H₂O", "free_energy_at_25_C_kJ_per_mol": {"ωB97M-V": 67.1, "PBE0-D3(BJ)": 62.6, "r²SCAN-D4": 61.2, "LC-ωPBE-D3(BJ)": 65.3, "ωB97M-V in C-PCM": 67.6}, "energy_without_thermal_terms_by_ωB97M-V_kJ_per_mol": -13.4, "centre": "Si6", "centre's_charge": 1.9, "centre's_neighbours": [{"atoms": "Si6–O11", "group": "OH(Si), which leaves", "length_ang": 1.847, "bond_order": 0.44, "charge": -0.85, "hydrogen_bonds_accepted": 0}, {"atoms": "Si6–O5", "group": "O(P)", "length_ang": 1.661, "bond_order": 0.64, "charge": -0.97, "hydrogen_bonds_accepted": 0, "angle_from_the_leaving_atom": 89}, {"atoms": "Si6–O7", "group": "O(Si)", "length_ang": 1.625, "bond_order": 0.73, "charge": -1.0, "hydrogen_bonds_accepted": 0, "angle_from_the_leaving_atom": 89}, {"atoms": "Si6–O9", "group": "O(Si)", "length_ang": 1.623, "bond_order": 0.74, "charge": -1.01, "hydrogen_bonds_accepted": 0, "angle_from_the_leaving_atom": 94}, {"atoms": "Si6–O13", "group": "OH₂", "length_ang": 1.885, "bond_order": 0.42, "charge": -0.69, "hydrogen_bonds_accepted": 0, "angle_from_the_leaving_atom": 178}]}, {"point": "saddle 3", "what": "Between the two ends of its descents, Si6–O11 breaks and H17 moves from O16 to O14.", "unstable_mode_per_cm": "373i", "that_mode_mostly_changes": ["O16–H17", "O14–H17"], "free_energy_at_25_C_kJ_per_mol": {"ωB97M-V": 67.7, "PBE0-D3(BJ)": 63.5, "r²SCAN-D4": 60.1, "LC-ωPBE-D3(BJ)": 67.3, "ωB97M-V in C-PCM": 68.3}, "energy_without_thermal_terms_by_ωB97M-V_kJ_per_mol": -5.6, "centre": "Si6", "centre's_charge": 1.9, "centre's_neighbours": [{"atoms": "Si6–O11", "group": "OH(Si), which leaves", "length_ang": 2.062, "bond_order": 0.3, "charge": -0.83, "hydrogen_bonds_accepted": 0}, {"atoms": "Si6–O5", "group": "O(P)", "length_ang": 1.666, "bond_order": 0.64, "charge": -0.97, "hydrogen_bonds_accepted": 0, "angle_from_the_leaving_atom": 82}, {"atoms": "Si6–O7", "group": "O(Si)", "length_ang": 1.621, "bond_order": 0.75, "charge": -1.0, "hydrogen_bonds_accepted": 0, "angle_from_the_leaving_atom": 87}, {"atoms": "Si6–O9", "group": "O(Si)", "length_ang": 1.624, "bond_order": 0.73, "charge": -1.0, "hydrogen_bonds_accepted": 0, "angle_from_the_leaving_atom": 83}, {"atoms": "Si6–O16", "group": "OH", "length_ang": 1.747, "bond_order": 0.56, "charge": -0.8, "hydrogen_bonds_accepted": 1, "angle_from_the_leaving_atom": 177}], "other_changing_bonds": [{"atoms": "O14–H17", "length_ang": 1.151, "bond_order": 0.48}, {"atoms": "O16–H17", "length_ang": 1.283, "bond_order": 0.35}], "other_imaginary_modes_counted_as_real_per_cm": ["59i"]}, {"point": "the products' complex", "molecules": "Si₃H₉PO₇ + SiH₄O + H₃O⁺ + 2 H₂O", "energy_without_thermal_terms_by_ωB97M-V_kJ_per_mol": -40.4, "centre": "Si6", "centre's_charge": 1.96, "centre's_neighbours": [{"atoms": "Si6–O11", "group": "OH(Si), which leaves", "length_ang": 3.557, "bond_order": 0, "charge": -0.85, "hydrogen_bonds_accepted": 1}, {"atoms": "Si6–O5", "group": "O(P)", "length_ang": 1.643, "bond_order": 0.66, "charge": -0.97, "hydrogen_bonds_accepted": 0}, {"atoms": "Si6–O7", "group": "O(Si)", "length_ang": 1.599, "bond_order": 0.76, "charge": -1.01, "hydrogen_bonds_accepted": 0}, {"atoms": "Si6–O9", "group": "O(Si)", "length_ang": 1.606, "bond_order": 0.76, "charge": -1.01, "hydrogen_bonds_accepted": 0}, {"atoms": "Si6–O16", "group": "OH", "length_ang": 1.636, "bond_order": 0.74, "charge": -0.87, "hydrogen_bonds_accepted": 1}]}], "barrier": {"range_over_the_methods_kJ_per_mol": 5.9, "that_range_as_percent_of_ωB97M-V's_barrier": 9, "by_ωB97M-V_it_runs": "from the separate reactants to saddle 3", "its_parts_by_ωB97M-V_kJ_per_mol": {"energy_in_a_vacuum": -64.6, "the_continuum": 58.9, "zero_point_energy": 7.0, "thermal_enthalpy": -7.6, "minus_T_times_entropy": 73.9}, "the_same_rise_by_the_structures'_B3LYP-D4_kJ_per_mol": 66.3}, "rates": [{"celsius": 25, "barrier_by_ωB97M-V_kJ_per_mol": 67.7, "log10_of_the_rate_per_second_with_1_mol_per_L_of_etchant": {"ωB97M-V": 0.9, "PBE0-D3(BJ)": 0.9, "r²SCAN-D4": 1.9, "LC-ωPBE-D3(BJ)": 1.0, "ωB97M-V in C-PCM": 0.8}, "log10_of_the_dilute_rate_constant_from_the_separate_reactants_by_ωB97M-V_L_per_mol_s": 0.9}, {"celsius": 80, "barrier_by_ωB97M-V_kJ_per_mol": 81.0, "log10_of_the_rate_per_second_with_1_mol_per_L_of_etchant": {"ωB97M-V": 0.9, "PBE0-D3(BJ)": 1.6, "r²SCAN-D4": 1.9, "LC-ωPBE-D3(BJ)": 1.0, "ωB97M-V in C-PCM": 0.8}}, {"celsius": 160, "barrier_by_ωB97M-V_kJ_per_mol": 100.4, "log10_of_the_rate_per_second_with_1_mol_per_L_of_etchant": {"ωB97M-V": 0.9, "PBE0-D3(BJ)": 1.5, "r²SCAN-D4": 1.8, "LC-ωPBE-D3(BJ)": 1.0, "ωB97M-V in C-PCM": 0.8}}], "net_reaction": {"about": "That bond's reaction with the neutral reagent, between separate molecules in the continuum with no explicit water, each at 1 mol/L but for water, which is pure. Against eight measured equilibria, ωB97M-V's net reactions are 28 kJ/mol (109%) too favourable for the four in which HF replaces a borate's OH, and 6 (47%) off on average for the rest.", "smiles": "O + O=P(O)(O)O[Si](O[SiH3])(O[SiH3])O[SiH3] >> O=P(O)(O)O[Si](O)(O[SiH3])O[SiH3] + O[SiH3]", "free_energy_at_25_C_kJ_per_mol": {"PBE0-D3(BJ)": 1.9, "r²SCAN-D4": 0.5, "LC-ωPBE-D3(BJ)": 4.0, "CCSD(T)": 3.5, "ωB97M-V in C-PCM": 1.4}, "energy_without_thermal_terms_by_ωB97M-V_kJ_per_mol": 19.6}, "other_saddles_or_held_points": {"about": "These are the structures' own B3LYP-D4 energies, with no thermal terms, above the reactants' complex. None is on the paths above.", "list": [{"between": ["the reactants' complex", "an adduct"], "is_a_saddle": true, "energy_kJ_per_mol": 57.2, "changing_bonds_ang": ["Si–O 1.92", "O–H 1.13", "O–H 1.31"]}, {"between": ["the products' complex", "an adduct"], "is_a_saddle": true, "energy_kJ_per_mol": 63.6, "changing_bonds_ang": ["Si–O 2.31"]}, {"between": ["an adduct", "an adduct"], "is_a_saddle": true, "energy_kJ_per_mol": 63.9, "changing_bonds_ang": ["O–H 1.26", "O–H 1.16"]}, {"between": ["an adduct", "an adduct"], "is_a_saddle": true, "energy_kJ_per_mol": 67.3, "changing_bonds_ang": ["O–H 1.22", "O–H 1.19"]}, {"between": ["intermediate 2", "an adduct"], "is_a_saddle": true, "energy_kJ_per_mol": 75.5, "changing_bonds_ang": ["O–H 1.21", "O–H 1.20"]}, {"between": ["intermediate 1", "an adduct"], "is_a_saddle": true, "energy_kJ_per_mol": 82.9, "changing_bonds_ang": ["O–H 1.19", "O–H 1.23"]}, {"between": ["the reactants' complex", "an adduct"], "is_a_saddle": true, "energy_kJ_per_mol": 89.0, "changing_bonds_ang": ["O–H 1.14", "O–H 1.06", "O–H 1.29", "O–H 1.43"]}]}, "starts_in_the_search": 10502, "series": ["Si(OSiH₃)₂R–OSiH₃, in which what changes is the group R on the centre", "Si(OPO(OH)₂)(OSiH₃)₂–OSiH₃ with each etchant"], "structures_ang": {"the separate cluster": ["O 1.586 0.119 -1.741", "P 0.294 0.840 -2.313", "O -0.358 -0.110 -3.392", "O 0.498 2.179 -2.879", "O -0.641 0.775 -1.058", "Si -0.446 0.424 0.556", "O -1.804 0.864 1.280", "Si -3.263 0.453 1.939", "O -0.187 -1.156 0.706", "Si 0.298 -2.589 0.040", "O 0.787 1.284 1.123", "Si 2.431 1.414 1.262", "H -0.530 -1.027 -3.108", "H 2.381 0.144 -2.303", "H -3.384 1.135 3.246", "H -4.337 0.903 1.026", "H -3.325 -1.017 2.117", "H -0.095 -2.618 -1.389", "H 1.767 -2.717 0.167", "H -0.378 -3.677 0.780", "H 2.941 2.296 0.190", "H 2.716 2.009 2.587", "H 3.048 0.072 1.163"], "the reactants' complex": ["O 2.121 2.413 1.066", "P 0.823 1.872 0.419", "O 0.768 1.923 -1.071", "O -0.288 2.711 1.130", "O 0.686 0.385 0.930", "Si 0.062 -1.051 0.408", "O -1.534 -1.001 0.494", "Si -3.010 -1.390 1.117", "O 0.468 -1.281 -1.143", "Si 1.795 -1.182 -2.147", "O 0.690 -2.181 1.360", "Si 1.753 -2.544 2.575", "O 4.168 0.891 0.993", "O -1.515 1.734 -2.201", "O -2.691 2.573 0.010", "O -1.882 -0.729 -2.764", "H -0.562 1.789 -1.822", "H -1.207 2.671 0.725", "H -3.737 -0.128 1.387", "H -3.746 -2.196 0.117", "H -2.834 -2.160 2.370", "H 2.158 -2.556 -2.557", "H 1.414 -0.379 -3.327", "H 2.918 -0.555 -1.416", "H 2.960 -1.694 2.442", "H 1.101 -2.296 3.880", "H 2.113 -3.972 2.441", "H 4.021 0.123 1.571", "H 2.949 1.799 1.027", "H 4.259 0.514 0.102", "H -2.099 2.013 -1.433", "H -1.711 0.745 -2.423", "H -3.156 3.424 -0.052", "H -3.302 1.974 0.472", "H -2.738 -1.081 -2.469", "H -1.213 -1.173 -2.208"], "saddle 1": ["O -1.704 -0.156 2.945", "P -1.847 -0.420 1.481", "O -3.275 -0.059 0.976", "O -1.527 -1.921 1.203", "O -0.867 0.461 0.644", "Si 0.581 0.453 -0.169", "O 1.268 -1.002 -0.388", "Si 2.268 -2.021 0.448", "O 1.523 1.028 1.138", "Si 2.785 2.120 1.083", "O 0.868 1.682 -1.182", "Si 0.817 2.151 -2.768", "O 0.644 0.471 3.531", "O -3.294 0.667 -1.523", "O -0.680 -0.263 -1.829", "O -1.364 -2.868 -1.215", "H -3.345 0.214 0.000", "H -1.524 -2.281 0.257", "H 2.238 -3.325 -0.250", "H 1.788 -2.177 1.840", "H 3.647 -1.480 0.454", "H 3.736 1.742 0.014", "H 3.446 2.041 2.405", "H 2.282 3.493 0.856", "H -0.582 2.386 -3.190", "H 1.579 3.418 -2.847", "H 1.452 1.130 -3.631", "H 1.123 -0.298 3.893", "H -0.363 0.188 3.364", "H 1.040 0.677 2.613", "H -3.439 1.621 -1.634", "H -3.959 0.236 -2.085", "H -1.583 0.130 -1.818", "H -0.838 -1.230 -1.738", "H -2.180 -3.220 -1.605", "H -0.713 -3.586 -1.273"], "intermediate 1": ["O 1.470 2.446 0.085", "P 2.240 1.219 -0.252", "O 3.688 1.206 0.388", "O 2.411 1.174 -1.828", "O 1.684 -0.123 0.234", "Si 0.087 -0.942 0.124", "O 0.792 -2.391 -0.147", "Si 2.335 -2.915 -0.441", "O -0.451 0.019 -1.072", "Si -0.821 0.261 -2.653", "O -0.309 -0.528 1.674", "Si 0.615 -0.337 3.048", "O -3.764 -0.342 -0.178", "O -0.970 3.115 0.153", "O -1.604 -1.880 -0.018", "O -2.330 1.433 1.356", "H 4.213 2.012 0.241", "H 2.868 0.386 -2.174", "H 2.925 -2.178 -1.584", "H 3.185 -2.749 0.760", "H 2.230 -4.353 -0.779", "H -0.770 1.717 -2.915", "H 0.147 -0.452 -3.519", "H -2.190 -0.242 -2.925", "H 1.646 -1.398 3.107", "H -0.313 -0.457 4.193", "H 1.253 0.998 3.058", "H -2.953 0.941 0.769", "H -4.578 -0.694 0.219", "H -3.991 -0.147 -1.102", "H 0.008 2.795 0.099", "H -1.296 3.234 -0.757", "H -2.445 -1.333 -0.046", "H -1.748 -2.610 0.606", "H -1.687 0.745 1.631", "H -1.579 2.372 0.644"], "saddle 2": ["O -2.456 1.471 2.059", "P -1.917 0.160 1.626", "O -0.930 -0.388 2.713", "O -3.047 -0.892 1.363", "O -1.137 0.271 0.273", "Si 0.348 0.120 -0.460", "O 0.429 -0.047 -2.075", "Si 0.736 -1.136 -3.286", "O 1.659 0.036 0.497", "Si 2.618 0.996 1.441", "O 0.421 1.933 -0.649", "Si 1.079 2.729 -1.993", "O 0.203 -1.774 -0.293", "O -2.315 -2.652 -0.473", "O 0.497 -2.562 2.238", "O -0.844 3.301 0.922", "H 0.123 -3.432 2.456", "H -2.825 -1.605 0.688", "H 2.019 -1.828 -3.030", "H 0.816 -0.358 -4.541", "H -0.367 -2.121 -3.365", "H 1.782 1.760 2.395", "H 3.539 0.100 2.173", "H 3.390 1.933 0.591", "H 2.390 2.126 -2.301", "H 1.231 4.132 -1.552", "H 0.161 2.652 -3.146", "H -0.183 2.575 0.091", "H 0.448 -2.128 0.608", "H -0.708 -2.147 -0.471", "H -2.428 -3.589 -0.241", "H -2.776 -2.535 -1.321", "H -0.458 -1.262 2.565", "H 1.366 -2.529 2.672", "H -1.511 2.719 1.385", "H -1.354 3.973 0.440"], "intermediate 2": ["O -2.634 1.420 1.918", "P -2.003 0.131 1.555", "O -1.022 -0.315 2.694", "O -3.055 -1.000 1.298", "O -1.180 0.233 0.226", "Si 0.325 0.096 -0.463", "O 0.442 -0.081 -2.073", "Si 0.807 -1.159 -3.278", "O 1.615 0.106 0.522", "Si 2.603 1.133 1.360", "O 0.341 1.927 -0.704", "Si 0.839 2.730 -2.118", "O 0.248 -1.776 -0.252", "O 0.494 -2.457 2.305", "O -2.215 -2.739 -0.516", "O -0.908 3.297 0.926", "H -2.650 -2.628 -1.378", "H -2.785 -1.705 0.632", "H 2.113 -1.798 -3.001", "H 0.872 -0.380 -4.534", "H -0.255 -2.186 -3.366", "H 1.793 1.988 2.259", "H 3.528 0.293 2.151", "H 3.367 1.981 0.416", "H 2.170 2.219 -2.496", "H 0.907 4.152 -1.721", "H -0.151 2.538 -3.194", "H -0.194 2.525 0.032", "H 0.470 -2.094 0.670", "H -0.641 -2.191 -0.458", "H 1.358 -2.396 2.746", "H 0.135 -3.328 2.542", "H -0.507 -1.170 2.595", "H -2.313 -3.680 -0.293", "H -0.323 3.594 1.643", "H -1.592 2.719 1.356"], "saddle 3": ["O 1.406 -2.749 -1.610", "P 0.143 -1.971 -1.515", "O -0.959 -2.627 -0.611", "O -0.543 -1.775 -2.903", "O 0.390 -0.523 -0.969", "Si 0.306 0.364 0.439", "O -1.031 0.194 1.341", "Si -2.658 0.480 1.359", "O 1.296 1.645 0.571", "Si 2.639 2.129 1.412", "O -0.780 1.645 -0.757", "Si -0.548 3.316 -0.842", "O -2.088 0.370 -2.702", "O 3.059 -1.959 0.283", "O -0.261 -2.927 1.921", "O 1.285 -0.726 1.391", "H 2.274 -1.325 0.835", "H -1.189 -1.003 -2.924", "H -3.279 -0.017 0.109", "H -2.921 1.930 1.510", "H -3.206 -0.255 2.520", "H 2.373 2.071 2.868", "H 3.786 1.257 1.070", "H 2.914 3.521 0.998", "H 0.739 3.638 -1.493", "H -0.610 3.852 0.531", "H -1.671 3.829 -1.660", "H 2.564 -2.331 -0.513", "H -2.987 0.164 -2.393", "H -2.206 0.888 -3.517", "H 3.764 -1.379 -0.055", "H -1.275 1.199 -1.508", "H 0.219 -3.742 2.143", "H -1.008 -2.887 2.541", "H -0.707 -2.831 0.342", "H 0.766 -1.467 1.788"], "the products' complex": ["O -1.401 -1.775 -2.070", "P -0.881 -2.058 -0.700", "O 0.633 -2.451 -0.661", "O -1.641 -3.221 -0.018", "O -1.054 -0.785 0.204", "Si -0.412 0.152 1.392", "O 1.186 0.150 1.328", "Si 2.703 -0.383 1.688", "O -0.961 1.648 1.192", "Si -2.237 2.637 0.828", "O 0.757 1.351 -1.746", "Si 1.356 2.815 -1.221", "O -1.568 -3.260 2.521", "O 2.186 -0.900 -2.092", "O -1.413 0.618 -2.811", "O -0.977 -0.544 2.761", "H 1.252 -1.883 -1.221", "H -1.617 -3.271 1.019", "H 3.300 0.530 2.690", "H 3.508 -0.366 0.447", "H 2.631 -1.758 2.233", "H -2.602 2.454 -0.596", "H -1.809 4.030 1.076", "H -3.388 2.288 1.692", "H 2.254 3.399 -2.247", "H 2.103 2.650 0.045", "H 0.175 3.683 -1.032", "H -0.552 0.994 -2.375", "H -2.433 -3.483 2.899", "H -1.409 -2.318 2.761", "H 2.229 -1.149 -3.031", "H 3.108 -0.876 -1.785", "H -2.174 1.085 -2.420", "H -1.462 -0.389 -2.522", "H 1.354 0.563 -1.856", "H -0.744 -0.180 3.629"]}, "run_times": ["search by a learned potential (OrbMol-v2) plus a model of solvation (36 atoms): 1,162 s on 32 vCPUs (AMD EPYC).", "convergence of saddles, with the descents to their ends, by B3LYP-D4 in C-PCM water, in PySCF, 10 runs (36 atoms): 390 to 1,603 s each on 16 vCPUs (AMD EPYC, Intel Xeon).", "relaxation of the lowest candidates by B3LYP-D4 in C-PCM water, in PySCF, 5 runs (36 atoms): 224 to 1,367 s each on 16 vCPUs (AMD EPYC, Intel Xeon).", "vibrations by B3LYP-D4 in C-PCM water, in PySCF, 14 runs (36 atoms): 643 to 1,514 s each on 32 vCPUs (AMD EPYC, Intel Xeon).", "def2-TZVPD single points in PySCF, in four functionals in SMD water, and in ωB97M-V also in C-PCM and a vacuum, 13 runs (36 atoms): 1,245 to 2,025 s each on 8 vCPUs (AMD EPYC, Intel Xeon).", "search by a learned potential (OrbMol-v2) plus a model of solvation, 3 runs (13 to 23 atoms): 298 to 487 s each on 16 vCPUs (AMD EPYC).", "relaxation of the lowest candidates by B3LYP-D4 in C-PCM water, in PySCF, 2 runs (20 to 23 atoms): 309 to 603 s each on 8 vCPUs (AMD EPYC).", "vibrations by B3LYP-D4 in C-PCM water, in PySCF, 2 runs (20 to 23 atoms): 582 to 815 s each on 16 vCPUs (AMD EPYC).", "relaxation of the lowest candidates by B3LYP-D4 in C-PCM water, in PySCF, 3 runs (3 to 13 atoms): 17 to 107 s each on 4 vCPUs (AMD EPYC).", "vibrations by B3LYP-D4 in C-PCM water, in PySCF, 3 runs (3 to 13 atoms): 7 to 149 s each on 4 vCPUs (AMD EPYC, Intel Xeon).", "search by a learned potential (OrbMol-v2) plus a model of solvation, 2 runs (3 to 6 atoms): 10 to 18 s each on 4 vCPUs (AMD EPYC).", "def2-TZVPD single points in PySCF, in four functionals in SMD water, and in ωB97M-V also in C-PCM and a vacuum, 5 runs (3 to 23 atoms): 18 to 795 s each on 4 vCPUs (AMD EPYC)."]}